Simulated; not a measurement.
{"formula": "Zr6Ga2C", "space_group": "P2_1/c", "property": "magnetic moments under pressure", "method": {"name": "r²SCAN, from cells of slightly less and more volume with the shape and atoms relaxed, at 0 K", "program": "dft", "known_error": "In our tests of r²SCAN on three strongly magnetic metals, the net moment's fall with pressure was within 12% of the measured one in two of them, but three times too small in YFe₂, and in 29 crystals whose d ln m/d ln V was 1 or more, another meta-GGA found no magnetic order in half, and typically differed by a factor of two in the rest."}, "caution": "The crystal's structure or ground state is in some doubt; see the notes after the results.", "values": {"log_moment_slope_with_log_volume": 6.57, "hydrostatic_bulk_modulus_GPa": 107}, "structure": {"cell": {"a": 5.792, "b": 7.072, "c": 10.359, "beta": 122.75}, "sites": [["Zr", "4e", 0.137, 0.0279, 0.2546], ["Zr", "4e", 0.1929, 0.7015, 0.0491], ["Zr", "4e", 0.3812, 0.1664, 0.0461], ["Ga", "4e", 0.3157, 0.1113, 0.7442], ["C", "2a", 0, 0, 0]], "relaxed_in": "r²SCAN", "starting_structure": "a calculated one from the Alexandria database"}, "ground_state": {"method": "r²SCAN", "program": "dft", "energy_above_hull_meV_per_atom": 98, "magnetic_order": "ferromagnetic", "kind_of_order_is_decided_in_this_method": false}, "notes_on_the_results": {"notes": ["With 2% less and more volume (steps of 0.02 in ln V), and the shape and atoms relaxed, in the same magnetic order, the pressure changes by +2.24 and −2.06 GPa, which is a bulk modulus of 107 GPa. Each 1% of volume changes a by 0.39%, b by 0.32% and c by 0.32%, and the angles too.", "The integral of the spin density's size, which is 0.14 μB per atom, changes by −14.16% when squeezed and by +12.10% when stretched, so d ln m/d ln V is 6.57. The net moment changes by −0.156 and +0.131 μB per formula unit.", "The remaining notes are on the crystal's structure and ground state.", "The magnetic order is undecided, since the lowest states are too close to rank with confidence. DFT often gives a metal weak moments that the real one lacks, so this one's may not be real."]}, "run_times": {"this_property": ["r²SCAN relaxation in a fixed cell, 7 runs (18 atoms, 240 k-points, spin-polarised): from 56 s (2 steps) to 6.5 min (4 steps) on 16 vCPUs, summing to 27 min."]}}